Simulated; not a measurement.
{"formula": "EuTaO4", "space_group": "P2/c", "property": "altermagnetism and spin splitting", "method": {"name": "r²SCAN", "program": "dft", "known_error": "Its classing of a given order agreed with a second analysis for all 137 antiferromagnets in our tests, so it is as sure as the calculated order and structure."}, "notes": ["These values belong to the calculated collinear order, which may well not be the real one, and another order would have others.", "The values leave out spin–orbit coupling.", "The remaining notes are on the crystal's structure and ground state.", "r²SCAN puts Eu's filled 4f levels too high, which narrows the gap of a compound of divalent Eu or closes it, and its volume can be 5% too small. It also binds trivalent Eu too weakly, by about 0.6 eV for each Eu atom beyond its usual error, in our test against measurement.", "Beside the open 4f shell of trivalent Ce, Eu or Yb, the gap in r²SCAN usually opens at the 4f levels, and was 4 to 8 times too narrow in our tests on five oxides.", "With spin–orbit coupling a gap in r²SCAN is usually too narrow, so it needn't be nearer the real one than the gap without.", "r²SCAN can choose the wrong magnetic order, or give one to a crystal that really has none."], "caution": "The crystal's structure or ground state is in some doubt; see the notes after the results.", "structure": {"cell": {"a": 5.193, "b": 5.51, "c": 5.362, "beta": 96.54}, "sites": [["Eu", "2e", 0, 0.2358, 0.25], ["Ta", "2f", 0.5, 0.6925, 0.25], ["O", "4g", 0.2563, 0.0855, 0.6035], ["O", "4g", 0.2722, 0.4391, 0.9913]], "relaxed_in": "r²SCAN", "starting_structure": "a calculated one from the Materials Project"}, "values": {"is_altermagnet": false, "largest_spin_moment_within_a_sphere_μB": 5.94}, "ground_state": {"method": "r²SCAN", "program": "dft", "energy_above_hull_meV_per_atom": 0, "magnetic_order": "antiferromagnetic", "kind_of_order_is_decided_in_this_method": false}, "notes_on_the_results": {"notes": ["In the calculated order, spins are opposed in all of the Eu–Eu pairs at 3.73 Å and in all at 3.96 Å. The real crystal's pattern can be another.", "It isn't an altermagnet, since an inversion takes one spin's atoms to the other's, which makes the two spins' bands the same at every k-point. None of the orders that were searched is one.", "The remaining notes are on the crystal's structure and ground state.", "Its Eu has a moment of about 6 μB, which marks it as trivalent, or nearly so. The real trivalent ion has no moment in its ground state, since its orbital moment, which is left out here, cancels its spin. r²SCAN also puts its one empty majority-spin 4f level at or just above the Fermi level, which closes any real gap or makes it far too narrow.", "The magnetic order is undecided, since the lowest states are too close to rank with confidence.", "The gap depends on the order: in r²SCAN and on the same k-points, another state, with a net moment of 6.0 μB per formula unit, has a gap that is 0.19 eV narrower."]}}